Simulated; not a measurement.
{"formula": "Cs2CuCl4", "space_group": "Pnma", "property": "the elastic constants, and the bulk, shear and Young's moduli", "method": {"name": "small strains, starting from the crystal as relaxed in BEEF-vdW", "program": "VASP 6.6.1", "run_in": "BEEF-vdW", "as_run": ["VASP strained the relaxed crystal, in BEEF-vdW."], "in_general": "The cell is strained slightly along each independent direction, its atoms are relaxed, and the elastic constants are read from the stresses, in the ground state's own method and magnetic order. The moduli are Hill's means for a dense polycrystal at 0 K. They say how a perfect crystal gives at first, and nothing of when it yields or breaks. Our DFT code, VASP or ABINIT gives the forces and stresses, and our own scripts fit the constants to them. Outside our DFT code they also relax the atoms, and they correct VASP's stress for its cutoff."}, "notes": ["VASP strained the relaxed crystal, in BEEF-vdW."], "caution": "Some of these results are doubtful; see the notes after them.", "structure": {"cell": {"a": 10.108, "b": 7.875, "c": 12.733}, "sites": [["Cs", "4c", 0.0099, 0.25, 0.1728], ["Cs", "4c", 0.1329, 0.25, 0.6027], ["Cu", "4c", 0.2278, 0.25, 0.9183], ["Cl", "4c", 0.0054, 0.25, 0.8801], ["Cl", "4c", 0.3441, 0.25, 0.0734], ["Cl", "8d", 0.2137, 0.0111, 0.359]], "relaxed_in": "BEEF-vdW", "starting_structure": "a measured one from the Crystallography Open Database"}, "values": {"bulk_modulus_in_GPa": 11, "shear_modulus_in_GPa": 4, "Young's_modulus_in_GPa": 11}, "notes_on_the_results": {"notes": ["Elastic constants in GPa (atoms relaxed under strains of about 1%, x along a and y in the plane of a and b): C₁₁ = 19.9, C₁₂ = 6.2, C₁₃ = 8.6, C₂₂ = 20.0, C₂₃ = 6.9, C₃₃ = 19.4, C₄₄ = 1.3, C₅₅ = 4.9, C₆₆ = 4.3.", "A polycrystal, by Hill's mean: bulk modulus 11.4 GPa, shear modulus 3.9 GPa, Young's modulus 10.6 GPa, Poisson's ratio 0.34. The crystal is so anisotropic that the mean is only a rough guide, since Reuss's and Voigt's bounds put the shear modulus between 3.3 and 4.6 GPa."]}, "run_times": {"this_calculation": ["The learned potential PET-OMat, finite-difference Hessian to precondition DFT's relaxation, 7 runs (28 atoms): 16 to 20 s each on 4 vCPUs (Intel Xeon), summing to 2.1 min.", "VASP, BEEF-vdW relaxation in a fixed cell for the elastic constants, 7 runs (28 atoms, 240 k-points, spin-polarised): from 62 min (2 steps) to 6.0 h (6 steps) on 32 vCPUs, summing to 24 h.", "VASP, BEEF-vdW single point for the elastic constants (28 atoms, 240 k-points, spin-polarised): 46 min on 32 vCPUs (AMD EPYC).", "Together these used 805 vCPU-hours."]}}